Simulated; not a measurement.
{"formula": "Sr2GaSbP", "space_group": "P2_1/m", "property": "orbital make-up of the electronic states", "method": {"name": "r²SCAN+rVV10, with Löwdin's projections of the states", "program": "our DFT code", "known_error": "In our tests on 61 crystals, our DFT code and VASP agreed within 0.05 eV on a centre and 1 point on a share nine times in ten, but another choice of orbitals often changes a share by 10 to 60% of itself, and typically moves a centre by 0.1 eV, or by 0.3 for an early metal's d and 0.7 for a metal's p."}, "notes": ["Our DFT code projects the states on free atoms' orbitals, made orthogonal by Löwdin's method, and our own script averages over energy, so counts and shares are approximate.", "A shell's centre is the mean energy of the middle 80% of its filled states, over all its element's atoms, and its marks are the means around their 10% and 90% points. Its count includes its share of the bonds, so a formally empty shell has one too.", "Energies are from the Fermi level, and states are counted down to −17 eV. A shell may have gaps between its marks, so its centre is a mean and needn't be a level. Weight in a distant band can pull a mark far out, and the centre too.", "Densities of states are of both spins, and are converged to about 5%, except beside narrow peaks and in dips. Those at the Fermi level are averaged over about 0.1 eV, so beside a steep edge they take in its tail.", "The rest of the states lies in shells that aren't named, such as most elements' outer s, or in no orbital, as between the atoms. Most metals' empty p shells aren't projected on, so their neighbours' counts and shares take in part of that weight.", "The empty d shell of Sr is projected on for the shares, and not for the counts.", "The d shell of Sr is wide enough to take in part of the neighbours' states, so its weight at the Fermi level can be too high.", "These states are calculated without spin–orbit coupling, which would split Sb 5p."], "structure": {"cell": {"a": 7.364, "b": 4.377, "c": 9.718, "beta": 107.31}, "sites": [["Sr", "2e", 0.2117, 0.25, 0.3958], ["Sr", "2e", 0.2341, 0.25, 0.9805], ["Ga", "2e", 0.5088, 0.25, 0.7732], ["Sb", "2e", 0.7054, 0.25, 0.3124], ["P", "2e", 0.8302, 0.25, 0.8176]], "relaxed_in": "r²SCAN+rVV10", "starting_structure": "a calculated one from the Alexandria database"}, "values": {"filled_shells": {"Ga 4s": {"electrons_per_atom": 1.2, "centre_eV": -7.44, "lower_mark_eV": -11.0, "upper_mark_eV": -3.9}, "Ga 4p": {"electrons_per_atom": 2.4, "centre_eV": null, "lower_mark_eV": null, "upper_mark_eV": -0.4}, "Sb 5s": {"electrons_per_atom": 1.6, "centre_eV": -9.64, "lower_mark_eV": -10.9, "upper_mark_eV": -5.5}, "Sb 5p": {"electrons_per_atom": 4.0, "centre_eV": -2.78, "lower_mark_eV": -5.3, "upper_mark_eV": -1.6}, "P 3p": {"electrons_per_atom": 4.5, "centre_eV": -2.52, "lower_mark_eV": -4.5, "upper_mark_eV": -1.5}}, "states_at_the_fermi_level_per_eV_per_atom": 0.43, "mean_states_per_eV_per_atom_in_ranges_from_the_fermi_level": {"−1.5 to 0 eV": 0.17, "−0.3 to 0 eV": 0.35, "0 to 0.3 eV": 0.41, "0 to 1.5 eV": 0.37}, "shares_at_the_fermi_level_percent": {"Sr 4d": 37, "Ga 4p": 23, "Sb 5p": 15, "P 3p": 9, "Ga 4s": 6, "Sb 5s": 2, "the rest": 7}, "states_at_the_fermi_level_per_eV_per_atom_of_its_element": {"Sr 4d": 0.39, "Ga 4s": 0.13, "Ga 4p": 0.5, "Sb 5s": 0.053, "Sb 5p": 0.32, "P 3p": 0.2}}, "ground_state": {"method": "r²SCAN+rVV10", "program": "our DFT code", "energy_above_hull_meV_per_atom": 96, "magnetic_order": "none"}, "notes_on_the_results": {"notes": ["Part of Ga 4p lies far down, among the s bands, which pull its lower mark down to −10.0 eV, and can pull its centre too, which comes out at −3.85 eV, so neither is given as a value.", "Within 1.5 eV of the Fermi level the density of states, per eV and atom and averaged over about 0.1 eV, is highest (0.55) at +1.15 eV. Within 1.5 eV of the Fermi level it is lowest (0.003) at −0.85 eV."]}, "run_times": {"this_property": ["Our DFT code, r²SCAN+rVV10 single point with density of states, 2 runs (10 atoms, 160 k-points, 1,050-point k-mesh for the density of states): 35 to 44 s each on 16 vCPUs (AMD EPYC).", "Of these, the runs added for the analysis of the shells (methods run: r²SCAN+rVV10) used 9.3 vCPU-minutes.", "Of these, the runs added for the analysis of the Fermi level (methods run: r²SCAN+rVV10) used 12 vCPU-minutes.", "A calculation may also rest on runs that weren't added for it."]}}